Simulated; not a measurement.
{"formula": "As2Se3", "space_group": "P2_1/m", "property": "electric field gradients and quadrupole couplings", "method": {"name": "r²SCAN+rVV10", "program": "dft", "known_error": "In our tests on 74 crystals, 83 quadrupole couplings of various elements lay typically 10% from the measured ones, and within 25% four times in five, though small ones can be far off."}, "notes": ["The gradients are for atoms at rest. Vzz is the tensor's principal value of largest size. A coupling is the size of eQVzz/h, for the isotope's tabulated quadrupole moment Q (Stone, IAEA, INDC(NDS)-0833, 2021). A site's number counts its element's sites in the structure's order."], "caution": "Some of these results are doubtful; see the notes after them.", "values": {"sites": {"As1": {"Vzz_1e21_V_per_m2": -9.26, "asymmetry": 0.05, "Vzz_axis": "at 59° to its shortest bond (to Se)", "isotope": "75As", "quadrupole_coupling_size_MHz": 69.6, "highest_NQR_line_MHz": 34.8}, "As2": {"Vzz_1e21_V_per_m2": 1.15, "asymmetry": 0.84, "Vzz_axis": "at 79° to its shortest bond (to Se)", "isotope": "75As", "quadrupole_coupling_size_MHz": 8.66, "highest_NQR_line_MHz": 4.81}, "As3": {"Vzz_1e21_V_per_m2": -2.89, "asymmetry": 0.87, "Vzz_axis": "at 71° to its shortest bond (to Se)", "isotope": "75As", "quadrupole_coupling_size_MHz": 21.7, "highest_NQR_line_MHz": 12.1}, "As4": {"Vzz_1e21_V_per_m2": -8.58, "asymmetry": 0.91, "Vzz_axis": "at 32° to its shortest bond (to Se)", "isotope": "75As", "quadrupole_coupling_size_MHz": 64.5, "highest_NQR_line_MHz": 36.4}, "As5": {"Vzz_1e21_V_per_m2": -6.38, "asymmetry": 0.49, "Vzz_axis": "at 41° to its shortest bond (to Se)", "isotope": "75As", "quadrupole_coupling_size_MHz": 48.0, "highest_NQR_line_MHz": 24.9}, "Se1": {"Vzz_1e21_V_per_m2": 9.65, "asymmetry": 0.83}, "Se2": {"Vzz_1e21_V_per_m2": -6.34, "asymmetry": 0.04}, "Se3": {"Vzz_1e21_V_per_m2": 20.0, "asymmetry": 0.4}, "Se4": {"Vzz_1e21_V_per_m2": -10.0, "asymmetry": 0.33}, "Se5": {"Vzz_1e21_V_per_m2": 21.1, "asymmetry": 0.91}, "Se6": {"Vzz_1e21_V_per_m2": -31.8, "asymmetry": 0.46}, "Se7": {"Vzz_1e21_V_per_m2": 13.1, "asymmetry": 0.78}, "Se8": {"Vzz_1e21_V_per_m2": 11.9, "asymmetry": 0.91}}}, "structure": {"cell": {"a": 6.52, "b": 15.192, "c": 9.899, "beta": 102.83}, "sites": [["As", "2e", 0.3797, 0.25, 0.2232], ["As", "2e", 0.5867, 0.25, 0.8049], ["As", "4f", 0.0931, 0.1317, 0.8226], ["As", "4f", 0.1026, 0.6186, 0.7974], ["As", "4f", 0.4092, 0.5146, 0.1784], ["Se", "2a", 0, 0, 0], ["Se", "2e", 0.192, 0.25, 0.6608], ["Se", "2e", 0.7517, 0.25, 0.3488], ["Se", "2e", 0.981, 0.25, 0.9773], ["Se", "4f", 0.2139, 0.5025, 0.6602], ["Se", "4f", 0.2576, 0.1275, 0.3503], ["Se", "4f", 0.3054, 0.6229, 0.3409], ["Se", "4f", 0.484, 0.1262, 0.9794]], "relaxed_in": "r²SCAN+rVV10", "starting_structure": "a guess, made by putting other elements into another crystal's structure, and relaxing or resizing it with learned potentials"}, "ground_state": {"method": "r²SCAN+rVV10", "program": "dft", "energy_above_hull_meV_per_atom": 29, "magnetic_order": "none"}, "notes_on_the_results": {"notes": ["By Löwdin's projections, As1's p orbital along the axis of Vzz holds 1.05 electrons, and the two across it 0.89 each on average; As4's p orbital along the axis of Vzz holds 0.98 electrons, and the two across it 0.90 each on average; As5's p orbital along the axis of Vzz holds 0.97 electrons, and the two across it 0.89 each on average. These counts move charge from anions to cations, so they compare only between sites with like neighbours, and to about 0.03 electron. In our tests an imbalance of under 0.2 electron followed the gradient poorly.", "Where the asymmetry is near 1, Vzz's sign and axis say little.", "The remaining notes are on the crystal's structure and ground state.", "The crystal lies 29 meV per atom above another structure of this formula, a measured one (COD 9011471) in space group P2_1/c.", "At its size, the gap in r²SCAN+rVV10 is typically 20 to 40% too narrow, by our tests, and can be under half the real one."]}, "run_times": {"this_property": ["r²SCAN+rVV10 single point with electric field gradients (40 atoms, 40 k-points): 48 s on 16 vCPUs (AMD EPYC).", "r²SCAN+rVV10 single point (40 atoms, 40 k-points): 79 s on 16 vCPUs (AMD EPYC).", "Together these used 34 vCPU-minutes."]}}